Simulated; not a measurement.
{"series": "CHCHCHCHCCHC* → CCHCHCHCCHC* + H*, on the clean faces of conductors", "what_changes": "the face", "about": "These values are gathered from the members' own records, and the series may have further members that aren't given here. A pair of members is compared in the methods that have both. The methods disagree on it if two put it in opposite orders, each by more than any stated margin, and it's otherwise too close to tell if one is within that margin. Signs are counted likewise. A percentage is null where the mean size is within the margin. Agreement between methods doesn't show that they're right.", "quantities": [{"quantity": "the reaction's energy, in eV", "methods_and_checks": ["Plane-wave PAW DFT. rev-vdW-DF2 made the structures and vibrations, from starts that learned potentials proposed, and r²SCAN+rVV10, optB88-vdW and RPBE are single points on those structures. optB88-vdW is close kin to rev-vdW-DF2, so their agreement shows little, and RPBE has no dispersion, so it binds large fragments too weakly. A star marks what is adsorbed. Each fragment is alone in its cell on a clean face, where a film that grows is crowded and rough. Energies are electronic, with no zero-point energy unless they say so. Against 9 binding energies of H, O and small molecules on Ru, Rh and Ir, derived from measurements, the mean absolute error was 0.33 eV (29% of the mean size) in rev-vdW-DF2, 0.49 (43%) in r²SCAN+rVV10, 0.33 (29%) in optB88-vdW and 0.29 (25%) in RPBE. In rev-vdW-DF2, all of them were too strong. RPBE's error is mostly that of NH₃ and two alkanes, which it binds too weakly or not at all. In rev-vdW-DF2, 7 differences between them of over 0.2 eV (0.61 on average) were 25% off, and 100% had the right sign. So rev-vdW-DF2 missed our pass mark (0.2 eV and 25%, with differences under 50% off and 85% right in sign). Trends between faces are barely tested. No measured case had a halogen, a precursor or a large ligand, or was on Mo or a compound."], "members": [{"member": "Ir(111)", "rev-vdW-DF2": -0.13, "r²SCAN+rVV10": -0.26, "optB88-vdW": -0.09, "RPBE": -0.1}, {"member": "Ni(111)", "rev-vdW-DF2": -0.1, "r²SCAN+rVV10": -0.09, "optB88-vdW": -0.1, "RPBE": -0.09}, {"member": "Rh(111)", "rev-vdW-DF2": -0.17, "r²SCAN+rVV10": -0.29, "optB88-vdW": -0.1, "RPBE": -0.12}, {"member": "Ru(10-11)", "rev-vdW-DF2": -0.68, "r²SCAN+rVV10": -0.8, "optB88-vdW": -0.57, "RPBE": -0.68}], "agreement": {"margin": 0.05, "all methods but RPBE": {"on_each_member's_sign": {"agree": 4, "disagree": 0}, "on_each_pair's_order": {"agree": 3, "disagree": 0, "too_close_to_tell": 3}}, "all methods": {"on_each_member's_sign": {"agree": 4, "disagree": 0}, "on_each_pair's_order": {"agree": 3, "disagree": 0, "too_close_to_tell": 3}}, "r²SCAN+rVV10 against rev-vdW-DF2": {"on_each_member's_sign": {"agree": 4, "disagree": 0}, "on_each_pair's_order": {"agree": 4, "disagree": 0, "too_close_to_tell": 2}, "mean_difference": -0.09, "mean_absolute_difference_as_percent_of_the_mean_size": 35.2, "mean_absolute_difference_in_changes_between_members_as_percent_of_their_mean_size": 23.6}, "optB88-vdW against rev-vdW-DF2": {"on_each_member's_sign": {"agree": 4, "disagree": 0}, "on_each_pair's_order": {"agree": 3, "disagree": 0, "too_close_to_tell": 3}, "mean_difference": 0.055, "mean_absolute_difference_as_percent_of_the_mean_size": 20.4, "mean_absolute_difference_in_changes_between_members_as_percent_of_their_mean_size": 20.2}, "RPBE against rev-vdW-DF2": {"on_each_member's_sign": {"agree": 4, "disagree": 0}, "on_each_pair's_order": {"agree": 3, "disagree": 0, "too_close_to_tell": 3}, "mean_difference": 0.0225, "mean_absolute_difference_as_percent_of_the_mean_size": 8.3, "mean_absolute_difference_in_changes_between_members_as_percent_of_their_mean_size": 9.6}}}, {"quantity": "the barrier, as the rise from the reactants to the highest of them, the top and the products, in eV", "methods_and_checks": ["Plane-wave PAW DFT. rev-vdW-DF2 made the structures and vibrations, from starts that learned potentials proposed, and r²SCAN+rVV10, optB88-vdW and RPBE are single points on those structures. optB88-vdW is close kin to rev-vdW-DF2, so their agreement shows little, and RPBE has no dispersion, so it binds large fragments too weakly. A star marks what is adsorbed. Each fragment is alone in its cell on a clean face, where a film that grows is crowded and rough. Energies are electronic, with no zero-point energy unless they say so. Against 15 barriers of small molecules on Ru, Rh, Ir and NiAl, derived from measurements (three are those of functionals that match molecular beams, one of them RPBE), the mean absolute error was 0.41 eV (46% of the mean size) in rev-vdW-DF2, 0.50 (55%) in r²SCAN+rVV10, 0.35 (39%) in optB88-vdW and 0.16 (18%) in RPBE. On average rev-vdW-DF2 put the 7 from the gas 0.56 eV (77%) too low, the 5 splittings on the surface 0.29 eV (31%) too low and the 3 recombinations 0.28 eV (22%) too high. In rev-vdW-DF2, 29 differences between them of over 0.2 eV (0.87 on average) were 58% off, and 86% had the right sign. So rev-vdW-DF2 missed our pass mark (0.2 eV and 25%, with differences under 50% off and 85% right in sign). RPBE met it. Trends between faces are barely tested. No measured case had a halogen, a precursor or a large ligand, or was on Mo or a silicide."], "members": [{"member": "Ir(111)", "rev-vdW-DF2": 0.53, "r²SCAN+rVV10": 0.43, "optB88-vdW": 0.61, "RPBE": 0.58}, {"member": "Ni(111)", "rev-vdW-DF2": 0.5, "r²SCAN+rVV10": 0.49, "optB88-vdW": 0.52, "RPBE": 0.53}, {"member": "Rh(111)", "rev-vdW-DF2": 0.43, "r²SCAN+rVV10": 0.35, "optB88-vdW": 0.51, "RPBE": 0.49}, {"member": "Ru(10-11)", "rev-vdW-DF2": 0.22, "r²SCAN+rVV10": 0.2, "optB88-vdW": 0.32, "RPBE": 0.25}], "agreement": {"margin": 0.05, "all methods but RPBE": {"on_each_member's_sign": {"agree": 4, "disagree": 0}, "on_each_pair's_order": {"agree": 4, "disagree": 1, "too_close_to_tell": 1}}, "all methods": {"on_each_member's_sign": {"agree": 4, "disagree": 0}, "on_each_pair's_order": {"agree": 4, "disagree": 1, "too_close_to_tell": 1}}, "r²SCAN+rVV10 against rev-vdW-DF2": {"on_each_member's_sign": {"agree": 4, "disagree": 0}, "on_each_pair's_order": {"agree": 5, "disagree": 0, "too_close_to_tell": 1}, "mean_difference": -0.0525, "mean_absolute_difference_as_percent_of_the_mean_size": 12.5, "mean_absolute_difference_in_changes_between_members_as_percent_of_their_mean_size": 33.0}, "optB88-vdW against rev-vdW-DF2": {"on_each_member's_sign": {"agree": 4, "disagree": 0}, "on_each_pair's_order": {"agree": 4, "disagree": 0, "too_close_to_tell": 2}, "mean_difference": 0.07, "mean_absolute_difference_as_percent_of_the_mean_size": 16.7, "mean_absolute_difference_in_changes_between_members_as_percent_of_their_mean_size": 24.0}, "RPBE against rev-vdW-DF2": {"on_each_member's_sign": {"agree": 4, "disagree": 0}, "on_each_pair's_order": {"agree": 4, "disagree": 0, "too_close_to_tell": 2}, "mean_difference": 0.0425, "mean_absolute_difference_as_percent_of_the_mean_size": 10.1, "mean_absolute_difference_in_changes_between_members_as_percent_of_their_mean_size": 11.0}}}]}